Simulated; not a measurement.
{"material": "amorphous Hf₈₀Y₁₂Sr₈ oxynitride with 6% N", "nominal_atomic_percent": {"Hf": 28.51, "N": 3.86, "O": 60.5, "Sr": 2.85, "Y": 4.28}, "how_its_cells_were_made": "The learned potential PET-MAD-S 1.6 cooled 6 melts of about 100 atoms (starting temperature 4400 to 4500 K) at 97 to 99 K/ps, with its pressure corrected to DFT's, to 45% of their starting temperature, and then to 300 K in a few ps. VASP, in r²SCAN+rVV10 without spin, then relaxed each glass's atoms and volume at 0 K. Springs kept the hot anions from pairing. So fast a quench leaves more disorder than a real glass has, and the composition may really crystallise or unmix.", "cell": "Number 4 of 6. One cell's values scatter about the glass's.", "atoms_in_the_cell": {"Hf": 27, "N": 3, "O": 60, "Sr": 3, "Y": 5}, "structure": {"method": "A learned potential's quench, last relaxed in r²SCAN+rVV10 by our DFT code.", "cubic_cell_side_angstrom": 11.126, "positions_angstrom": {"Hf": [[0.81, 9.02, 4.18], [10.4, 5.65, 5.47], [8.21, 4.95, 2.38], [10.88, 2.77, 3.89], [3.34, 2.66, 5.32], [8.11, 8.05, 5.82], [9.31, 6.56, 8.56], [6.03, 6.87, 10.76], [2.46, 2.11, 9.38], [6.85, 9.87, 1.12], [8.83, 0.15, 3.77], [10.67, 2.99, 0.65], [6.72, 4.74, 6.04], [3.01, 5.97, 4.31], [7.73, 1.88, 0.89], [3.18, 10.62, 7.93], [10.51, 0.88, 9.2], [0.29, 5.9, 1.96], [5.14, 7.73, 7.0], [3.07, 8.28, 10.05], [3.95, 5.35, 8.55], [9.27, 8.14, 2.89], [1.82, 7.62, 7.07], [0.91, 0.71, 6.29], [4.95, 0.7, 10.6], [5.88, 6.83, 3.36], [8.94, 2.04, 6.55]], "N": [[10.44, 4.83, 3.37], [1.44, 0.49, 8.48], [2.62, 3.84, 8.43]], "O": [[10.01, 10.15, 9.75], [8.67, 0.75, 8.14], [10.09, 3.65, 5.66], [8.82, 9.39, 1.38], [4.2, 1.16, 8.75], [9.07, 8.39, 7.58], [10.7, 7.1, 9.86], [7.01, 0.14, 10.73], [9.43, 1.94, 2.67], [0.19, 7.93, 2.39], [1.44, 1.84, 4.64], [3.66, 9.01, 6.71], [2.34, 6.55, 9.07], [3.37, 1.88, 0.09], [6.67, 9.02, 7.09], [7.69, 1.17, 5.15], [4.12, 2.16, 3.58], [6.82, 3.25, 2.1], [4.12, 10.0, 9.68], [6.3, 6.94, 5.44], [7.64, 3.41, 7.15], [0.42, 4.8, 0.31], [4.11, 7.69, 3.88], [3.0, 0.89, 6.34], [10.02, 7.66, 4.85], [8.8, 3.81, 0.72], [7.28, 0.48, 2.36], [7.62, 6.38, 9.57], [5.7, 5.56, 7.54], [6.85, 8.72, 10.58], [2.2, 5.9, 2.52], [4.77, 10.68, 1.17], [10.78, 1.88, 7.42], [1.9, 9.0, 8.53], [1.88, 8.96, 0.37], [10.21, 1.03, 5.09], [5.95, 8.48, 2.19], [7.93, 6.78, 3.58], [7.53, 4.28, 4.25], [4.18, 7.41, 0.42], [10.39, 10.05, 3.45], [9.48, 1.52, 10.93], [1.46, 7.23, 5.02], [0.8, 2.59, 2.11], [8.04, 9.42, 4.3], [8.61, 6.01, 6.42], [6.54, 5.9, 1.47], [5.08, 5.07, 10.2], [0.22, 6.26, 7.2], [0.92, 9.83, 6.04], [3.42, 6.42, 6.64], [9.42, 6.54, 1.52], [6.1, 2.41, 10.92], [2.26, 4.29, 5.1], [9.72, 4.63, 8.81], [4.78, 5.17, 3.59], [2.25, 9.93, 3.28], [4.82, 7.46, 8.99], [5.24, 3.34, 5.73], [0.55, 2.5, 10.09]], "Sr": [[4.59, 4.03, 1.25], [2.54, 0.96, 2.29], [7.37, 3.97, 9.46]], "Y": [[3.67, 8.84, 2.04], [10.81, 8.75, 0.06], [7.91, 9.89, 8.87], [0.69, 4.95, 9.21], [6.27, 2.36, 3.95]]}}, "density": {"method": "The volume that VASP's r²SCAN+rVV10 gave after the learned potential's quench.", "known_error": "It was 4% from the measured density (root mean square) in 45 oxide glasses and dense films.", "g_per_cm3": 7.87}, "thermal_conductivity": {"method": "Calculated by the harmonic theory of Allen and Feldman, in r²SCAN+rVV10 without spin, by our plane-wave PAW DFT code. That relaxed the cell's atoms again at its volume, to 0.003 eV/Å, and found its force constants by perturbation theory, at 500 eV and Γ. They were interpolated to 4×4×4 wavevectors, with the long-ranged forces of the Born charges. A mode's diffusivity sums its couplings to the others by the heat flux, and we gave that sum's delta function a Gaussian's standard deviation of 1.1 meV, which is four spacings of the lower half of the modes. The modes have Bose–Einstein statistics, and the structure is frozen at every temperature. Anharmonicity, the long free paths of sound waves, any electrons' heat and a film's interfaces are left out.", "known_error": "It usually reads low, and it failed its check on films. For about 55 bulk oxide glasses at room temperature, it gave a median 0.8 of the measured value, and 0.65 to 1.1 for eight in ten. About a quarter of those were measured as diffusivities, which we multiplied by our own heat capacities. For 19 oxide and nitride films the median was 0.8 too, but that range was 0.5 to 1.6, and it predicted the changes between one laboratory's films no better than assuming none. In–Zn and In–Ga–Zn oxides read 0.45 to 0.75, and no oxide of Hf or Zr could be checked. Other temperatures are nearly unchecked, and the cold values can be much lower still, as Si₃N₄'s was at 100 K.", "at_300_k_w_per_m_k": 0.693, "along_x_y_and_z_at_300_k_w_per_m_k": [0.694, 0.703, 0.682], "by_temperature_w_per_m_k": {"100 K": 0.364, "150 K": 0.485, "200 K": 0.578, "250 K": 0.645, "300 K": 0.693, "400 K": 0.754, "500 K": 0.787, "600 K": 0.807}}, "dielectric_response": {"method": "Perturbation theory in r²SCAN+rVV10 by our DFT code, on a shifted 2×2×2 mesh, with the ions' part from the harmonic modes at Γ. One soft mode can dominate that part in a cell.", "known_error": "These weren't themselves checked against measurements. In 356 oxide cells both constants were a median 2% above those of a method in VASP, whose static constant erred by about 25% against measured oxides. That one was 1.6 to 1.8 times too high for five of nine films with much La or Zr, and only 0.4 to 0.6 of the four highest measured constants, those of Nb₂O₅, SrTa₂O₆, LaLuO₃ and a bismuth borate.", "electronic_dielectric_constant": 4.01, "static_dielectric_constant": 15.0, "mean_born_charges_e": {"Hf": 4.66, "N": -2.86, "O": -2.4, "Sr": 2.61, "Y": 3.8}}, "run_times": ["r²SCAN+rVV10 relaxation, perturbation theory with a field and Allen–Feldman sums in our DFT code (98 atoms): 1,007 s on 16 vCPUs (AMD EPYC)."]}